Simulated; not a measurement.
{"formula": "K3CdF6", "space_group": "P2_1/c", "property": "band gap", "method": {"name": "HSE06, without phonons or spin–orbit coupling", "program": "dft", "known_error": "We have no test on such magnets, and in our tests on 44 magnetic insulators of 3d metals HSE06 missed the measured gap by 0.7 eV on average."}, "notes": ["The least direct gap is taken within one spin.", "HSE06's band edges were sought on its k-mesh, at points where the ground state's bands lie at or near their edges, and where its own levels pointed to a narrower gap. So a place that symmetry doesn't fix is usually taken from those bands, and is only rough.", "Coordinates of k are in the reciprocal axes of the conventional cell.", "The remaining notes are on the crystal's structure and ground state.", "Without a U, r²SCAN can turn an insulating oxide or halide with moments into a metal.", "r²SCAN can give a metal moments that are too large, or that the real one lacks, and can choose the wrong order."], "caution": "The crystal's structure or ground state is in some doubt; see the notes after the results.", "values": {"band_gap_eV": 0.55, "gap_type": "indirect", "valence_top_at": "zone-boundary point k = (0.5, 0, 0)", "conduction_bottom_at": "Γ", "least_direct_gap_eV": 0.62, "least_direct_gap_at": "near k = (0.22, 0.22, −0.22)", "sizes_of_the_largest_moments_within_atomic_spheres_μB": {"Cd": 0.23, "F": 0.21}}, "structure": {"cell": {"a": 6.208, "b": 6.533, "c": 10.696, "beta": 124.55}, "sites": [["K", "2a", 0, 0, 0], ["K", "4e", 0.2239, 0.0587, 0.7453], ["Cd", "2d", 0.5, 0, 0.5], ["F", "4e", 0.1761, 0.18, 0.4523], ["F", "4e", 0.2518, 0.7315, 0.4271], ["F", "4e", 0.3909, 0.0569, 0.276]], "relaxed_in": "r²SCAN", "starting_structure": "a calculated one from the Alexandria database"}, "ground_state": {"method": "r²SCAN", "program": "dft", "energy_above_hull_meV_per_atom": 20, "band_gap_eV": 0.0, "magnetic_order": "ferromagnetic", "kind_of_order_is_decided_in_this_method": false}, "notes_on_the_results": {"notes": ["Both edges belong to the minority spin.", "The structure was relaxed as a metal's, since r²SCAN leaves it no gap.", "The remaining notes are on the crystal's structure and ground state.", "The magnetic order is undecided, since the lowest states are too close to rank with confidence."]}, "run_times": {"this_property": ["HSE06 single point with band energies, 2 runs (20 atoms, 54 k-points, spin-polarised): 61 s (bands at 11 k-points) and 63 s (bands at 16 k-points) on 32 vCPUs (AMD EPYC)."]}}